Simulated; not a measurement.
{"material": "amorphous SiO₂/largely crystalline HfO₂ with an oxide layer of 50% Lu and 50% Mg", "family": "dipole layers between amorphous silica and largely crystalline hafnia", "design": {"dopant": "Mg", "codopant": "Lu", "share": 50}, "added_cations_1e14_per_cm2": {"Lu": 3.63, "Mg": 3.63}, "method": "Learned potentials made this structure. NEP89 quenched the two films, and PET-MAD relaxed them, and then, with every mass set to 25 u, melted the middle of the stack at 5000 K, held it at 3200 K for 4.5 ps, cooled it to 1400 K in 9 ps and then to 100 K, and relaxed it. r²SCAN at 500 eV (PAW, Γ point, dipole correction) then relaxed it for up to 12 steps, towards 0.12 eV/Å. Atoms tagged 0 stayed where the potentials put them, and those tagged 2 moved as one body. The undoped stacks' and crystalline oxides' values were calculated beforehand in the DFT code, with the same PAW files. A threshold shift is the vacuum step of a blank, which is the same stack with a layer of HfO₂, less this stack's.", "check_against_measurements": "This method missed its check: for six elements, differences between mean shifts were 0.32 V off, where 0.25 was allowed and predicting no change gives 0.44. That supports a large change's direction, and not its size. The other quantities are unchecked. No measured shift was compared for Lu.", "limits": "There is no silicon channel, gate metal or fixed charge, and the layer was put at the interface by hand. The potentials have no explicit long-range electrostatics. PET-MAD's energies favour large dipoles more than r²SCAN's do, so it probably exaggerates differences between layers. The slab's free faces can set its gap. The melt's height is fixed by an assumed volume for each oxide, which the added thickness mostly repeats.", "note": "This is one small glass. Its step scatters from glass to glass by 0.6 to 1.2 V, depending on the layer, so only the mean of many is a prediction. A state's shares are as the DFT code divides it among the atoms, and another division would give other shares.", "zero_of_the_shifts": "The blank only adds HfO₂ to HfO₂, which should shift nothing, yet its vacuum step lies 0.26 ± 0.05 V from that of the stack with no layer, for an unknown cause. So the zero of these shifts is unsure by about that much, and those from the blank were mostly more negative than the measured ones.", "threshold_shift_of_all_cells_V": {"mean": -0.289, "standard_error": 0.077, "cells": 128, "mean_from_the_stack_with_no_layer": -0.025}, "r2SCAN": {"vacuum_step_hafnia_less_silica_eV": -0.582, "slab_gap_eV": 4.159, "highest_filled_state_shares": {"Si": 0.0, "O": 0.95, "Hf": 0.05, "Lu": 0.0, "Mg": 0.0}, "lowest_empty_state_shares": {"Si": 0.27, "O": 0.61, "Hf": 0.06, "Lu": 0.05, "Mg": 0.02}, "threshold_shift_V": -1.27, "largest_force_left_eV_per_angstrom": 0.051, "dopants": {"Lu": {"effective_coordination_number": 5.33, "oxygen_bond_angstrom": 2.209, "share_of_its_oxygens_on_Si": 0.65, "share_of_its_oxygens_on_Hf": 0.5}, "Mg": {"effective_coordination_number": 4.49, "oxygen_bond_angstrom": 2.025, "share_of_its_oxygens_on_Si": 0.56, "share_of_its_oxygens_on_Hf": 0.67}}, "Si_O_Si_bridges": 39, "oxygens_on_one_Si": 18, "O_O_bonds": 0}, "structure_from_the_learned_potentials": {"cell_angstrom": [10.5, 10.5, 28.0], "elements": "Si Si Si O O O O O Si O O O O O O O O O Si O Si O O O Si O O O O O Si O Si O O Si Si O Si Si Si O O O Si O O O Si O O Si O Si Si O O O O O O O O Si O O O Si Si O Si Si Hf O O Hf Hf O Hf O O O O O O Hf O Hf O Hf Hf O O Hf Hf O O O O Hf O O Hf O O O O Hf Hf Hf O Hf O O O O O Hf O O O O O Hf O Hf Hf O Hf O O O Hf O Hf O O O O O Hf O O O Lu O O O O Mg Lu O O Lu O Mg Lu O O Mg O Mg", "tags": "101000110010010110110100101010110101100011110110011011010001100101011000122122212221121222221212122211121121112211112121112121221111222221211121111111111111111111", "positions_angstrom": [[5.46, 8.254, 11.208], [5.356, 6.507, 5.679], [5.216, 2.611, 8.776], [4.18, 5.397, 5.518], [1.628, 4.806, 5.446], [1.114, 8.47, 7.613], [6.997, 5.668, 14.177], [8.841, 3.248, 14.835], [8.049, 5.33, 5.891], [6.78, 2.412, 8.344], [9.854, 9.72, 12.214], [6.089, 2.103, 5.827], [2.906, 4.525, 7.742], [4.971, 4.267, 8.847], [0.042, 10.028, 5.814], [9.305, 3.484, 12.131], [8.689, 5.997, 12.044], [6.75, 5.894, 5.086], [3.645, 5.372, 8.832], [6.127, 9.73, 11.398], [1.043, 8.726, 6.021], [5.521, 7.939, 9.59], [2.514, 9.02, 5.462], [9.442, 9.755, 8.147], [1.088, 1.595, 9.213], [4.476, 9.098, 7.365], [2.322, 6.977, 14.011], [7.927, 3.803, 6.399], [2.46, 0.801, 9.426], [8.487, 1.21, 6.596], [9.508, 4.854, 11.238], [4.296, 1.408, 12.664], [0.017, 8.71, 8.771], [0.643, 4.99, 11.363], [3.513, 2.834, 5.805], [4.394, 2.828, 11.819], [0.501, 10.226, 11.269], [0.571, 7.324, 5.36], [4.574, 1.642, 6.178], [4.758, 7.742, 8.199], [7.488, 6.599, 12.981], [0.301, 1.848, 13.889], [4.832, 2.158, 10.326], [8.154, 1.396, 13.143], [0.358, 5.767, 5.799], [1.295, 3.197, 9.526], [0.805, 9.112, 10.109], [5.62, 6.753, 7.262], [9.351, 6.058, 8.325], [2.963, 5.205, 10.272], [9.132, 4.99, 9.618], [4.083, 9.208, 5.784], [6.272, 7.096, 11.984], [1.84, 4.129, 10.724], [9.804, 0.37, 7.018], [9.638, 7.415, 9.119], [4.896, 7.964, 5.06], [0.142, 5.61, 7.42], [4.504, 1.344, 7.783], [0.106, 1.095, 10.449], [2.989, 1.949, 15.09], [0.369, 1.413, 7.723], [4.37, 0.25, 5.361], [7.572, 2.862, 15.969], [9.456, 5.36, 5.064], [3.096, 7.162, 16.522], [3.315, 7.041, 8.366], [2.566, 6.159, 15.325], [9.306, 2.441, 13.409], [8.207, 6.273, 7.211], [3.06, 4.377, 6.119], [7.349, 2.369, 6.808], [3.445, 9.157, 16.121], [9.765, 5.271, 22.884], [6.268, 8.078, 22.939], [4.37, 0.468, 18.563], [1.019, 9.229, 22.508], [9.767, 0.021, 22.885], [8.016, 3.979, 22.513], [4.266, 2.444, 17.798], [1.017, 7.76, 21.118], [1.015, 5.235, 20.926], [2.766, 5.272, 22.88], [5.215, 3.979, 12.433], [6.873, 10.05, 14.698], [2.767, 1.396, 21.41], [6.27, 6.561, 19.206], [8.019, 9.228, 22.513], [6.264, 2.829, 22.94], [6.266, 1.392, 21.415], [1.016, 3.98, 22.508], [8.014, 2.508, 21.126], [7.815, 9.246, 17.376], [2.768, 6.646, 21.41], [4.648, 7.044, 18.111], [4.525, 10.485, 20.927], [5.536, 7.74, 16.372], [2.768, 8.082, 22.935], [4.522, 5.236, 20.928], [4.517, 3.979, 22.51], [1.307, 5.432, 16.212], [2.497, 1.247, 19.347], [0.913, 9.928, 18.746], [8.018, 7.758, 21.124], [2.38, 0.011, 17.215], [1.765, 9.624, 14.918], [8.016, 5.232, 20.93], [0.803, 2.865, 18.77], [5.287, 0.734, 14.715], [3.062, 3.45, 16.542], [4.52, 7.76, 21.122], [9.765, 1.393, 21.412], [3.578, 4.846, 15.089], [8.721, 6.877, 16.53], [4.528, 5.055, 17.545], [6.494, 3.658, 19.297], [8.016, 10.483, 20.93], [7.295, 8.245, 15.745], [6.266, 5.27, 22.887], [9.578, 9.498, 19.264], [10.159, 4.394, 18.092], [7.937, 1.62, 16.891], [1.015, 10.485, 20.926], [1.071, 0.768, 15.756], [9.77, 8.081, 22.936], [8.195, 0.379, 18.496], [4.521, 9.229, 22.51], [1.015, 2.508, 21.119], [1.141, 6.091, 18.524], [2.696, 3.13, 11.777], [6.268, 0.821, 19.191], [4.904, 0.182, 16.551], [6.268, 6.643, 21.414], [4.518, 2.51, 21.12], [9.766, 6.644, 21.412], [6.267, 0.019, 22.889], [2.768, 0.022, 22.878], [1.226, 2.564, 16.856], [2.765, 2.832, 22.934], [4.072, 8.989, 18.318], [4.661, 3.96, 19.163], [9.821, 1.592, 19.302], [9.767, 2.831, 22.937], [0.92, 8.05, 18.016], [3.794, 0.073, 10.843], [7.721, 4.263, 16.774], [9.748, 6.519, 19.297], [8.025, 7.947, 13.75], [4.199, 9.606, 14.283], [5.473, 4.505, 14.263], [9.578, 5.047, 15.988], [2.908, 6.628, 19.309], [2.342, 4.154, 18.61], [7.867, 9.906, 12.715], [6.146, 2.717, 15.156], [2.666, 8.726, 13.222], [7.9, 5.119, 18.777], [3.889, 8.508, 11.556], [10.328, 0.159, 17.135], [9.295, 8.019, 18.07], [1.949, 10.443, 12.09], [2.213, 1.689, 13.2]]}, "structure_after_r2SCAN": {"cell_angstrom": [10.5, 10.5, 28.0], "elements": "Si Si Si O O O O O Si O O O O O O O O O Si O Si O O O Si O O O O O Si O Si O O Si Si O Si Si Si O O O Si O O O Si O O Si O Si Si O O O O O O O O Si O O O Si Si O Si Si Hf O O Hf Hf O Hf O O O O O O Hf O Hf O Hf Hf O O Hf Hf O O O O Hf O O Hf O O O O Hf Hf Hf O Hf O O O O O Hf O O O O O Hf O Hf Hf O Hf O O O Hf O Hf O O O O O Hf O O O Lu O O O O Mg Lu O O Lu O Mg Lu O O Mg O Mg", "tags": "101000110010010110110100101010110101100011110110011011010001100101011000122122212221121222221212122211121121112211112121112121221111222221211121111111111111111111", "positions_angstrom": [[5.212, 8.286, 11.148], [5.356, 6.507, 5.679], [5.206, 2.641, 8.763], [4.18, 5.397, 5.518], [1.628, 4.806, 5.446], [1.114, 8.47, 7.613], [6.921, 5.636, 14.006], [8.406, 3.24, 14.652], [8.049, 5.33, 5.891], [6.78, 2.412, 8.344], [9.6, 9.8, 12.036], [6.089, 2.103, 5.827], [2.906, 4.525, 7.742], [4.97, 4.31, 8.841], [0.042, 10.028, 5.814], [9.024, 3.684, 12.049], [8.522, 6.216, 11.897], [6.75, 5.894, 5.086], [3.631, 5.39, 8.827], [5.841, 9.784, 11.306], [1.043, 8.726, 6.021], [5.512, 7.884, 9.588], [2.514, 9.02, 5.462], [9.442, 9.755, 8.147], [0.995, 1.736, 9.195], [4.476, 9.098, 7.365], [1.747, 7.069, 13.604], [7.927, 3.803, 6.399], [2.394, 1.022, 9.428], [8.487, 1.21, 6.596], [9.334, 5.006, 11.169], [4.065, 1.574, 12.565], [0.017, 8.71, 8.771], [0.469, 5.123, 11.299], [3.513, 2.834, 5.805], [4.194, 2.972, 11.707], [0.297, 10.345, 11.179], [0.571, 7.324, 5.36], [4.574, 1.642, 6.178], [4.758, 7.742, 8.199], [7.302, 6.705, 12.874], [-0.084, 1.938, 13.615], [4.749, 2.232, 10.291], [7.808, 1.518, 12.796], [0.358, 5.767, 5.799], [1.091, 3.354, 9.444], [0.762, 9.212, 10.089], [5.62, 6.753, 7.262], [9.351, 6.058, 8.325], [2.852, 5.282, 10.22], [8.995, 5.013, 9.556], [4.083, 9.208, 5.784], [5.977, 7.159, 12.019], [1.663, 4.272, 10.64], [9.804, 0.37, 7.018], [9.677, 7.399, 9.134], [4.896, 7.964, 5.06], [0.142, 5.61, 7.42], [4.504, 1.344, 7.783], [-0.046, 1.218, 10.364], [2.518, 2.101, 14.853], [0.369, 1.413, 7.723], [4.37, 0.25, 5.361], [7.069, 2.958, 15.696], [9.456, 5.36, 5.064], [2.496, 7.346, 16.132], [3.315, 7.041, 8.366], [1.994, 6.306, 14.952], [8.932, 2.54, 13.212], [8.207, 6.273, 7.211], [3.06, 4.377, 6.119], [7.349, 2.369, 6.808], [2.94, 9.327, 15.813], [9.077, 5.523, 22.53], [5.581, 8.33, 22.586], [3.703, 0.666, 18.251], [0.331, 9.481, 22.154], [9.079, 0.273, 22.531], [7.328, 4.231, 22.159], [3.611, 2.636, 17.497], [0.329, 8.011, 20.764], [0.328, 5.487, 20.572], [2.078, 5.524, 22.526], [4.962, 4.186, 12.264], [6.465, 10.199, 14.444], [2.079, 1.648, 21.056], [5.612, 6.8, 18.86], [7.331, 9.48, 22.159], [5.576, 3.081, 22.586], [5.578, 1.644, 21.061], [0.329, 4.231, 22.154], [7.327, 2.76, 20.772], [7.179, 9.442, 17.178], [2.08, 6.897, 21.056], [3.97, 7.221, 17.808], [3.838, 10.737, 20.573], [4.933, 7.915, 16.062], [2.08, 8.334, 22.581], [3.834, 5.488, 20.574], [3.83, 4.231, 22.156], [0.725, 5.576, 15.803], [1.8, 1.445, 18.995], [0.327, 10.084, 18.424], [7.33, 8.01, 20.77], [1.87, 0.194, 16.907], [1.289, 9.741, 14.634], [7.328, 5.484, 20.576], [0.122, 3.034, 18.346], [4.864, 0.877, 14.5], [2.455, 3.671, 16.22], [3.832, 8.012, 20.768], [9.077, 1.645, 21.059], [3.067, 5.028, 14.751], [7.993, 7.008, 16.414], [3.844, 5.24, 17.22], [5.841, 3.927, 18.941], [7.328, 10.735, 20.576], [6.718, 8.457, 15.572], [5.578, 5.521, 22.533], [8.989, 9.735, 18.987], [9.531, 4.62, 17.699], [7.309, 1.71, 16.628], [0.328, 10.736, 20.572], [0.593, 0.906, 15.461], [9.082, 8.333, 22.582], [7.523, 0.583, 18.302], [3.833, 9.481, 22.157], [0.327, 2.76, 20.765], [0.458, 6.245, 18.192], [2.493, 3.236, 11.651], [5.594, 1.083, 18.897], [4.395, 0.342, 16.303], [5.58, 6.895, 21.06], [3.83, 2.762, 20.767], [9.078, 6.896, 21.058], [5.58, 0.271, 22.535], [2.08, 0.274, 22.525], [0.623, 2.753, 16.466], [2.077, 3.083, 22.58], [3.444, 9.165, 18.012], [4.008, 4.148, 18.85], [9.084, 1.87, 18.962], [9.08, 3.083, 22.583], [0.262, 8.212, 17.665], [3.635, 0.163, 10.847], [7.134, 4.383, 16.448], [9.083, 6.718, 18.983], [7.749, 8.05, 13.685], [3.759, 9.762, 13.994], [5.123, 4.709, 14.101], [8.877, 5.301, 15.554], [2.227, 6.828, 18.956], [1.661, 4.33, 18.298], [7.594, 9.998, 12.565], [5.678, 2.849, 14.831], [2.235, 8.811, 12.971], [7.272, 5.386, 18.398], [3.631, 8.533, 11.365], [9.816, 0.356, 16.833], [8.673, 8.239, 17.832], [1.719, 10.589, 12.001], [1.874, 1.85, 13.008]]}, "run_times": ["melt and quench of 2 cells with the learned potential PET-MAD, 64 runs (162 atoms): 2,270 to 4,951 s each on 4 vCPUs (AMD EPYC, Intel Xeon).", "r²SCAN relaxation, 128 runs (162 atoms): 87 to 965 s each on 16 vCPUs (AMD EPYC, Intel Xeon).", "HSE06 single point, 4 runs (162 atoms): 624 to 1,263 s each on 16 vCPUs (AMD EPYC, Intel Xeon)."]}